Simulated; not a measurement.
{"formula": "Mg3Bi2", "space_group": "P-3m1", "property": "relaxed structure and ground state", "method": {"name": "r²SCAN0", "program": "dft", "in_general": "The crystal is relaxed with density functional theory in a plane-wave PAW code, using r²SCAN0, a hybrid of r²SCAN with a quarter of exact exchange, with spin. DFT starts from a learned potential's guess (PET-MAD or PET-OMat) where that lies near the starting structure, and from the starting structure too where the guess goes far. A few collinear magnetic orders are tried wherever a moment survives, and the relaxation keeps the starting symmetry unless such an order lowers it. All this is at 0 K, for perfectly ordered crystals, without zero-point energy, spin–orbit coupling, a Hubbard U or long-range dispersion forces. Here r²SCAN relaxes each crystal first and searches its magnetic orders. r²SCAN0 then relaxes it again on a coarser k-mesh, and its energy is corrected to the usual mesh by the change that r²SCAN shows between the two. In HSE06, where we tested it, that leaves an error of about 2 meV per atom in an insulator, and up to 20 in a metal. Where both functionals give a crystal no moments and a gap of over 0.15 eV, and r²SCAN shows that the coarser mesh displaces its structure, that is corrected in the same way.", "caveats": ["Spin–orbit coupling, which is left out, may narrow or close this gap. In our tests on 266 insulators with bismuth, pooled over methods from PBE and r²SCAN to hybrids and G₀W₀, it took 0.45 eV off the gap in the median, and up to 1.7."]}, "values": {"volume_Å3_per_atom": 27.48, "density_g_per_cm3": 5.93, "formation_energy_eV_per_atom": -0.407, "band_gap_eV": 1.07, "least_direct_gap_eV": 1.25, "magnetic_order": "none"}, "structure": {"cell": {"a": 4.644, "c": 7.357}, "sites": [["Mg", "1a", 0, 0, 0], ["Mg", "2d", "1/3", "2/3", 0.3693], ["Bi", "2d", "1/3", "2/3", 0.775]], "relaxed_in": "r²SCAN0", "starting_structure": "a calculated one from the Materials Project", "before_relaxation": {"space_group": "P-3m1", "cell": {"a": 4.676, "c": 7.407}, "sites": [["Mg", "1a", 0, 0, 0], ["Mg", "2d", "1/3", "2/3", 0.37], ["Bi", "2d", "1/3", "2/3", 0.777]]}}, "notes_on_the_results": {"notes": ["Relaxed Mg₃Bi₂: space group P-3m1, 5 atoms in the primitive cell, 27.48 Å³ per atom, 5.93 g/cm³", "Neighbours: Mg1 has 6 Bi at 3.15 Å [octahedron, angles 85 to 95°]. Mg2 has 4 Bi (3 at 2.88 and 1 at 2.98 Å) and 3 Mg at 3.30 Å. Bi has 7 Mg (3 at 2.88, 1 at 2.98 and 3 at 3.15 Å).", "Formation energy: −0.407 eV per atom, from hcp Mg (space group P6_3/mmc) and rhombohedral Bi (space group R-3m).", "Magnetism: no moments.", "r²SCAN had relaxed the crystal to 27.92 Å³ per atom.", "Band gap (r²SCAN0): 1.07 eV, indirect, from Γ to a point near k = (0.42, 0, 0.34). The least direct gap is 1.25 eV, at Γ. Spin–orbit coupling, which is left out, may narrow or close this gap. In our tests on 266 insulators with bismuth, pooled over methods from PBE and r²SCAN to hybrids and G₀W₀, it took 0.45 eV off the gap in the median, and up to 1.7. On this structure r²SCAN's gap is 0.26 eV, and its least direct gap is 0.46 eV. Here k is in the reciprocal axes of the conventional cell."]}, "run_times": {"this_calculation": ["r²SCAN single point, 6 runs (5 atoms): from 3 s (108 k-points, light settings) to 5 s (384 k-points) on 4 vCPUs (AMD EPYC), summing to 23 s.", "r²SCAN relaxation (5 atoms, 196 k-points, 4 steps): 6 s on 4 vCPUs (AMD EPYC).", "r²SCAN0 relaxation (5 atoms, 75 k-points, 5 steps): 41 s on 16 vCPUs (Intel Xeon).", "r²SCAN single point with band energies, 4 runs (5 atoms, 240 k-points): from 4 s (bands at 4 k-points) to 7 s (bands at 118 k-points) on 4 vCPUs (AMD EPYC), summing to 21 s.", "r²SCAN0 single point (5 atoms, 144 k-points): 15 s on 16 vCPUs (Intel Xeon).", "r²SCAN0 single point with band energies (5 atoms, 144 k-points, bands at 2 k-points): 21 s on 16 vCPUs (AMD EPYC).", "Together these used 24 vCPU-minutes."]}}